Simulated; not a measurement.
{"formula": "Mg2CdS3", "space_group": "Fdd2", "property": "core-level shift in X-ray photoemission", "of": {"line": "Mg 2p", "reference": "magnesium, in space group 194"}, "method": {"name": "r²SCAN without spin–orbit coupling, with a core electron taken out of one atom in a supercell of 72 atoms, and the valence electrons relaxed (ΔSCF). Our own script subtracts the reference crystal's result", "program": "VASP 6.6.1, with our DFT code and pydefect 0.10.1 for a charged supercell's images", "known_error": "In our tests on 31 lines of mostly covalent crystals with a gap and no oxygen or halogen, it missed the measured shifts by 0.3 eV on average, usually too high, and by about 0.9 in diamond, AlN and ZnS, while in ionic oxides most shifts were about 1 eV too high."}, "notes": ["The hole leaves the supercell charged. The screening part includes a correction of +0.41 eV for its periodic images, with the electrons' permittivity of 4.2 to 4.3 that our DFT code gives in r²SCAN.", "Counted from the valence band's top, as the known error's measurements of such crystals are too, a shift tells as much of that top as of the atom's charge. Counted from the Fermi level, as most spectra are, the line would lie higher by up to that top's real distance from the conduction band. The top is r²SCAN's, whose error differs between kinds of state, so a small shift between two crystals with unlike tops may be the functional's.", "The sites of Mg are numbered as the structure lists them, and a value without a site is the mean over its atoms.", "A positive shift is a higher binding energy than the reference's. The initial-state part is from the level's depth in the ground state, and the screening part is positive where the hole is screened less well than in the reference. Satellites, vibrations and surfaces are left out.", "The level's depth is from the crystal's own cell, and the screening part from two runs of the supercell with the same settings, with the hole and without. There the hole's atom is a species of its own, and the others may have softer PAW files.", "The reference was calculated at its measured structure.", "The remaining notes are on the crystal's structure and ground state.", "The gap in r²SCAN is typically 20 to 30% too narrow, by our tests."], "values": {"binding_energy_from_the_valence_band_top_eV": 48.91, "binding_energy_shift_eV": -0.59, "initial_state_part_eV": -2.16, "screening_part_eV": 1.57, "binding_energy_from_the_valence_band_top_by_site_eV": {"Mg1": 48.86, "Mg2": 48.97, "Mg3": 48.91}, "binding_energy_shift_by_site_eV": {"Mg1": -0.64, "Mg2": -0.53, "Mg3": -0.59}, "initial_state_part_by_site_eV": {"Mg1": -2.2, "Mg2": -2.12, "Mg3": -2.16}, "screening_part_by_site_eV": {"Mg1": 1.56, "Mg2": 1.58, "Mg3": 1.57}, "counted_from": "the valence band's top", "reference_counted_from": "the Fermi level"}, "structure": {"cell": {"a": 8.102, "b": 24.308, "c": 11.464}, "sites": [["Mg", "8a", 0, 0, 0], ["Mg", "8a", 0, 0, 0.4994], ["Mg", "16b", 0.0008, 0.166, 0.4989], ["Cd", "16b", 0.0007, 0.3319, 0.4992], ["S", "16b", 0.0003, 0.2464, 0.3703], ["S", "16b", 0.0077, 0.0814, 0.8751], ["S", "16b", 0.0073, 0.4171, 0.8775]], "relaxed_in": "r²SCAN", "starting_structure": "a calculated one from the Alexandria database"}, "ground_state": {"method": "r²SCAN", "program": "our DFT code", "energy_above_hull_meV_per_atom": 21, "magnetic_order": "none"}, "run_times": {"this_property": ["Our DFT code, r²SCAN DFPT permittivity and Born charges with their ground state (24 atoms, 25 k-points, further k-points of its own for the field's response): 65 s on 16 vCPUs (AMD EPYC).", "pydefect, image-charge correction: 2 s on 4 vCPUs (AMD EPYC).", "Its runs, timed or not, include those on its reference."]}}